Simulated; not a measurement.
{"formula": "Zn2(BO3)(OH)", "space_group": "P2_1", "property": "surface energy and band edges", "of": {"face": "(0 0 1)", "termination": "H, with O at 0.50 Å beneath it as cut"}, "method": {"name": "r²SCAN on a slab, with HSE06 for the band edges that are marked so", "program": "dft", "known_error": "In our tests on ten faces, ionisation energies were on average 0.4 eV off in HSE06 and 0.8 in r²SCAN, and up to 1.1 and 1.7 too low (MgO), and seven faces' affinities 0.3 and 0.4 eV off on average, and up to 0.9 and 1.2; the surface energy is untested."}, "notes": ["The band edges are the crystal's own, and leave out the face's states in the gap.", "The slab is bare and stoichiometric. A learned potential (PET-OMat) chose its cut and starting positions, from which r²SCAN relaxed it, with its middle held. A reconstruction may have been missed.", "The remaining notes are on the crystal's structure and ground state.", "The gap in r²SCAN is typically 20 to 30% too narrow, by our tests."], "values": {"surface_energy_J_per_m2": 0.56, "ionisation_energy_eV": 7.05, "electron_affinity_eV": 3.47, "ionisation_energy_hse06_eV": 7.98, "electron_affinity_hse06_eV": 3.0, "gap_at_face_eV": 3.47, "filled_surface_states_above_valence_top_eV": 0.11, "tensile_surface_stress_averaged_over_directions_N_per_m": -0.3, "outer_atoms_move_out_from_slab_middle_A": {"H": -0.66}}, "structure": {"cell": {"a": 5.668, "b": 4.922, "c": 6.808, "beta": 98.31}, "sites": [["Zn", "2a", 0.0572, 0, 0.1454], ["Zn", "2a", 0.4273, 0.5171, 0.6277], ["H", "2a", 0.0208, 0.6783, 0.5345], ["B", "2a", 0.3268, 0.5021, 0.2078], ["O", "2a", 0.0822, 0.5174, 0.6089], ["O", "2a", 0.1553, 0.6375, 0.0816], ["O", "2a", 0.3456, 0.2243, 0.1922], ["O", "2a", 0.4719, 0.6376, 0.3549]], "relaxed_in": "r²SCAN", "starting_structure": "a calculated one from the Open Quantum Materials Database", "slab": {"atoms": 48, "thickness_A": 20.2, "surface_cell": {"a": 4.92, "b": 5.67, "gamma": 90.0}}}, "ground_state": {"method": "r²SCAN", "program": "dft", "energy_above_hull_meV_per_atom": 9, "magnetic_order": "none"}, "notes_on_the_results": {"notes": ["The cut breaks 7.2 Zn–O (2.00 Å) bonds per nm², besides 7.2 H···O (1.98 Å) hydrogen bonds, for the two new faces together."]}, "run_times": {"this_property": ["The learned potential PET-OMat, first guess at the structure, which DFT may not use (16 atoms): 10 s on 4 vCPUs (Intel Xeon).", "The learned potential PET-OMat, screening and relaxations of candidate slabs, 3 runs (at most 128 atoms): from 2.8 min (1 face) to 7.8 min (13 faces) on 16 vCPUs, summing to 13 min.", "r²SCAN relaxation in a fixed cell, 8 runs (cell with vacuum): from 21 s (32 atoms, 12 k-points, 11 steps) to 55 s (96 atoms, 8 k-points, 6 steps) on 16 vCPUs (Intel Xeon), summing to 5.7 min.", "r²SCAN single point, 8 runs: from 13 s (16 atoms, 90 k-points) to 45 s (48 atoms, 6 k-points, cell with vacuum) on 4 vCPUs (Intel Xeon), summing to 3.4 min.", "r²SCAN single point, 7 runs (cell with vacuum): from 12 s (48 atoms, 20 k-points) to 40 s (96 atoms, 10 k-points) on 16 vCPUs, summing to 2.6 min.", "r²SCAN single point with band energies, 4 runs (cell with vacuum): from 47 s (48 atoms, 20 k-points, bands at 28 k-points) to 82 s (80 atoms, 15 k-points, bands at 22 k-points) on 16 vCPUs, summing to 3.9 min.", "r²SCAN single point with band energies, 2 runs (16 atoms, bands at 1 k-point): 9 s (36 k-points) and 9 s (48 k-points) on 4 vCPUs (Intel Xeon).", "HSE06 single point with band energies (16 atoms, 36 k-points, bands at 1 k-point): 11 s on 16 vCPUs (AMD EPYC).", "HSE06 single point, 4 runs (cell with vacuum): from 29 s (32 atoms, 9 k-points) to 81 s (48 atoms, 6 k-points) on 16 vCPUs (Intel Xeon), summing to 3.9 min.", "Together these used 8.2 vCPU-hours.", "These runs were for 4 cuts of its faces together."]}}